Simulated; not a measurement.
{"material": "amorphous Co₇₇B₁₂P₁₁", "nominal_atomic_percent": {"B": 12.0, "Co": 77.0, "P": 11.0}, "how_its_cells_were_made": "The learned potential PET-OMat-S 1.0 cooled 4 melts of about 100 atoms (starting temperature 2400 to 2500 K) at 66 to 69 K/ps, with its pressure corrected to DFT's, to 45% of their starting temperature, and then to 300 K in a few ps. VASP, in r²SCAN at one k-point, with collinear spin from a ferromagnetic start, then relaxed each glass's atoms and volume at 0 K. So fast a quench leaves more disorder than a real glass has, and the composition may really crystallise or unmix.", "cell": "Number 2 of 4. One cell's values scatter about the glass's.", "atoms_in_the_cell": {"B": 12, "Co": 77, "P": 11}, "structure": {"method": "A learned potential's quench, relaxed in r²SCAN by VASP.", "cubic_cell_side_angstrom": 10.077, "positions_angstrom": {"B": [[9.43, 1.58, 2.14], [3.21, 7.69, 6.12], [4.78, 4.97, 8.6], [1.96, 2.02, 3.66], [4.33, 4.81, 5.13], [4.51, 5.05, 6.86], [7.1, 9.79, 3.11], [1.5, 3.95, 6.68], [0.08, 2.88, 1.06], [7.78, 5.93, 4.71], [6.21, 6.59, 4.22], [3.44, 2.36, 8.07]], "Co": [[0.44, 3.53, 9.15], [2.84, 4.29, 8.14], [6.6, 5.08, 2.99], [2.63, 7.12, 1.58], [1.31, 7.46, 6.77], [3.64, 5.78, 10.06], [8.43, 5.56, 6.72], [5.37, 7.58, 9.58], [6.47, 1.99, 9.28], [4.81, 3.46, 3.81], [8.87, 9.54, 1.9], [7.33, 3.92, 8.0], [8.29, 3.33, 10.06], [6.04, 3.18, 1.53], [6.16, 5.22, 0.07], [4.08, 1.01, 6.68], [2.01, 7.8, 4.42], [2.7, 5.65, 5.89], [7.18, 7.6, 5.93], [8.64, 3.94, 4.76], [6.17, 0.2, 5.27], [8.66, 5.58, 9.12], [3.98, 9.43, 1.08], [9.49, 3.48, 6.96], [10.05, 7.15, 1.18], [2.55, 9.32, 7.33], [7.77, 7.56, 0.22], [9.2, 7.74, 7.83], [7.56, 1.31, 1.28], [6.33, 4.62, 5.59], [3.27, 3.18, 5.93], [8.12, 1.32, 3.74], [5.39, 6.97, 1.75], [6.36, 9.19, 1.38], [9.83, 1.15, 0.08], [10.01, 4.84, 1.13], [4.3, 4.73, 1.89], [0.0, 8.04, 3.34], [1.44, 1.51, 1.76], [3.95, 9.21, 5.16], [3.65, 2.24, 1.97], [1.54, 1.89, 7.54], [7.41, 2.24, 6.13], [4.42, 3.32, 9.84], [4.08, 6.23, 3.64], [9.52, 7.09, 5.34], [8.33, 9.11, 4.47], [5.76, 8.43, 3.83], [0.46, 3.37, 3.06], [4.25, 0.77, 9.02], [0.23, 9.25, 5.82], [6.26, 6.05, 7.76], [1.4, 5.87, 3.01], [2.3, 2.28, 9.83], [1.9, 0.05, 9.66], [2.91, 0.28, 3.22], [0.63, 5.52, 7.67], [1.52, 7.64, 9.2], [0.82, 2.66, 5.26], [8.65, 1.77, 8.26], [0.14, 9.99, 8.02], [5.19, 3.2, 7.48], [0.36, 0.52, 3.69], [7.92, 9.79, 6.91], [2.17, 4.04, 1.32], [5.62, 1.1, 3.05], [2.58, 4.06, 3.79], [2.02, 0.64, 5.44], [1.39, 9.16, 1.74], [7.94, 9.79, 9.46], [0.56, 5.09, 5.15], [8.35, 3.41, 2.35], [3.65, 6.8, 7.88], [4.96, 6.82, 5.81], [9.2, 5.65, 3.27], [7.67, 7.44, 2.78], [5.16, 8.92, 7.31]], "P": [[7.01, 8.07, 8.21], [7.98, 5.61, 1.32], [6.81, 2.95, 4.0], [1.43, 5.56, 9.77], [4.12, 1.5, 4.6], [9.32, 1.16, 5.7], [5.3, 1.13, 0.82], [3.76, 8.36, 2.98], [6.12, 0.94, 7.47], [9.95, 8.93, 9.98], [3.55, 8.66, 9.18]]}}, "density": {"method": "The volume that VASP's r²SCAN gave after the learned potential's quench.", "known_error": "Against 31 measured amorphous metals it was 3% high on average, and its root-mean-square error in a change was 9%.", "g_per_cm3": 8.13}}